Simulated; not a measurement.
{"formula": "Ba2Pd4CuSb3", "space_group": "P-4m2", "property": "electric field gradients and quadrupole couplings", "method": {"name": "r²SCAN", "program": "our DFT code", "known_error": "In our tests on 74 crystals, 83 quadrupole couplings of various elements lay typically 10% from the measured ones, and within 25% four times in five, though small ones can be far off."}, "notes": ["The gradients are for atoms at rest. Vzz is the tensor's principal value of largest size. A coupling is the size of eQVzz/h, for the isotope's tabulated quadrupole moment Q (Stone, IAEA, INDC(NDS)-0833, 2021). A site's number counts its element's sites in the structure's order.", "Spin–orbit coupling is left out, which can move the gradients at and beside Sb. In our tests it moved some heavy elements' by next to nothing, and Bi's in Bi₂Se₃ by over half."], "caution": "Some of these results are doubtful; see the notes after them.", "values": {"sites": {"Ba": {"Vzz_1e21_V_per_m2": 2.03, "asymmetry": 0.22, "isotope": "137Ba", "quadrupole_coupling_size_MHz": 11.6, "highest_NQR_line_MHz": 5.85}, "Pd1": {"Vzz_1e21_V_per_m2": 2.53, "asymmetry": 0.0, "isotope": "105Pd", "quadrupole_coupling_size_MHz": 40.4, "highest_NQR_line_MHz": 12.1}, "Pd2": {"Vzz_1e21_V_per_m2": 2.48, "asymmetry": 0.0, "isotope": "105Pd", "quadrupole_coupling_size_MHz": 39.7, "highest_NQR_line_MHz": 11.9}, "Pd3": {"Vzz_1e21_V_per_m2": 6.58, "asymmetry": 0.38, "isotope": "105Pd", "quadrupole_coupling_size_MHz": 105, "highest_NQR_line_MHz": 30.7}, "Cu": {"Vzz_1e21_V_per_m2": 3.34, "asymmetry": 0.0, "Vzz_axis": "along c", "isotope": "63Cu", "quadrupole_coupling_size_MHz": 17.7, "highest_NQR_line_MHz": 8.87}, "Sb1": {"Vzz_1e21_V_per_m2": -9.3, "asymmetry": 0.0, "isotope": "121Sb", "quadrupole_coupling_size_MHz": 122, "highest_NQR_line_MHz": 36.6}, "Sb2": {"Vzz_1e21_V_per_m2": 4.26, "asymmetry": 0.37, "isotope": "121Sb", "quadrupole_coupling_size_MHz": 56.0, "highest_NQR_line_MHz": 16.4}}}, "structure": {"cell": {"a": 4.69, "c": 10.613}, "sites": [["Ba", "2g", 0, 0.5, 0.255], ["Pd", "1a", 0, 0, 0], ["Pd", "1b", 0.5, 0.5, 0], ["Pd", "2g", 0, 0.5, 0.6157], ["Cu", "1c", 0.5, 0.5, 0.5], ["Sb", "1d", 0, 0, 0.5], ["Sb", "2g", 0, 0.5, 0.8724]], "relaxed_in": "r²SCAN", "starting_structure": "a calculated one from the Alexandria database"}, "ground_state": {"method": "r²SCAN", "program": "our DFT code", "energy_above_hull_meV_per_atom": 26, "magnetic_order": "none"}, "notes_on_the_results": {"notes": ["By Löwdin's projections, Cu's d orbitals hold 9.82 electrons, and dxy + dx²−y² − (dxz + dyz)/2 − dz² is −0.01, with z along the axis of Vzz. These counts move charge from anions to cations, so they compare only between sites with like neighbours, and to about 0.03 electron. A positive imbalance makes Vzz more positive, but uneven p orbitals, which aren't counted, often outweigh it.", "The gradient at Pd1, Pd2 and Pd3 is what is left of large parts that cancel. In our repeats of gradients over 0.3 × 10²¹ V/m² that passed our other checks, our DFT code's and VASP's sizes differed by over a quarter at 3 of 36 sites of Pd and 12 of 55 of Pt.", "At Ba, Pd1, Pd2, Pd3, Sb1 and Sb2, a coarser mesh of k-points may change the gradient by up to a quarter, or by 0.04 × 10²¹ V/m² where it is small."]}, "run_times": {"this_property": ["Our DFT code, r²SCAN single point with electric field gradients (10 atoms, 1,690 k-points): 41 s on 16 vCPUs (AMD EPYC).", "Our DFT code, r²SCAN single point with electric field gradients (10 atoms, 784 k-points): 76 s on 4 vCPUs (AMD EPYC).", "Our DFT code, r²SCAN single point (10 atoms, 384 k-points): 60 s on 4 vCPUs (AMD EPYC).", "Together these used 20 vCPU-minutes."]}}